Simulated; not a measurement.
{"formula": "Hf3N4", "space_group": "I-43d", "property": "the bulk modulus, at the volume where the RPA's energy is least", "method": {"name": "the RPA on the bulk modulus, starting from the crystal as relaxed in r²SCAN", "program": "VASP 6.6.1; our DFT code", "by_quantity": ["bulk modulus: RPA"], "in_general": "Exact exchange plus correlation in the random-phase approximation (RPA), on r²SCAN's orbitals (usually PBEsol's with Na), at five volumes, without vibrations. The ground state's method gives the curve's shape. Against measurements listed by Goldzak et al. (2022) and Levämäki et al. (2014), it missed on average by 2% for seven simple insulators, 4% for ten nonmagnetic transition metals and 7% for five soft metals. r²SCAN missed by 3, 8 and 6%. VASP gives the exchange and correlation energies, or our DFT code for a soft metal, and the other repeats them only in a separate check. Our own scripts choose the cells, combine and extrapolate the runs, and fit the curve.", "caveats": ["VASP freezes the 4f shell of Hf, which can tilt the RPA's energy with the volume. In our tests at two volumes 15% apart, VASP favoured the smaller more than a second program, our DFT code, did, by 25 meV per atom in HfO₂, 11 in KTaO₃ and 15 in WO₃.", "The error allows for that.", "The error is judged from the energies' scatter and their changes with the settings, and from the error of the volume, on which a modulus depends steeply. It leaves out the RPA's own error."]}, "notes": ["VASP freezes the 4f shell of Hf, which can tilt the RPA's energy with the volume. In our tests at two volumes 15% apart, VASP favoured the smaller more than a second program, our DFT code, did, by 25 meV per atom in HfO₂, 11 in KTaO₃ and 15 in WO₃. The error allows for that.", "The error is judged from the energies' scatter and their changes with the settings, and from the error of the volume, on which a modulus depends steeply. It leaves out the RPA's own error. The calculations went as far as 16 k-points, with reduced cutoffs on the finest mesh."], "structure": {"cell": {"a": 6.708}, "sites": [["Hf", "12a", 0.375, 0, 0.25], ["N", "16c", 0.0649, 0.0649, 0.0649]], "relaxed_in": "r²SCAN", "starting_structure": "a measured one from the Crystallography Open Database"}, "values": {"bulk_modulus_by_the_RPA_in_GPa": 242}, "notes_on_the_results": {"notes": ["VASP calculated the energy by the RPA, with exact exchange, on r²SCAN's orbitals, at 9.75, 10.25, 10.78, 11.33 and 11.91 Å³ per atom. At each volume, r²SCAN relaxed the atoms.", "Bulk modulus by the RPA: 242 ± 30 GPa, at zero pressure and without vibrations. That is at 10.59 Å³ per atom, where its energy is least.", "From the same cells r²SCAN gives 216 GPa, at its own 10.78 Å³ per atom, and 247 at the RPA's volume. The two methods' own moduli differ by no more than the error, so this doesn't settle which is the larger.", "At those volumes the RPA's energy lies 59, 7, 0, 28 and 83 meV per atom above the lowest of them, and r²SCAN's figures are 87, 20, 0, 16 and 56.", "r²SCAN's curve is scaled and tilted to fit the RPA's energies, which scatter about it by 0.7 meV per atom. The symmetry is kept, so nothing here tests whether the crystal is stable."], "on_the_method": {"uncertainty_of_the_calculation": {"bulk modulus": "30 GPa"}}}, "run_times": {"this_calculation": ["Our DFT code, r²SCAN relaxation in a fixed cell, 4 runs (14 atoms, 7×7×7 k-mesh): from 13 s (4 steps) to 29 s (6 steps) on 16 vCPUs, summing to 76 s.", "Our DFT code, r²SCAN relaxation in a fixed cell, 3 runs (14 atoms, 7×7×7 k-mesh, 4 steps): 34 to 51 s each on 4 vCPUs (Intel Xeon), summing to 2.2 min."]}}